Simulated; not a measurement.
{"series": "Exchange of hydroxide, oxide or water for C₃H₄O₄, to give M(V) with 1 × malonate, at a net charge of −1", "what_changes": "the element M", "about": "These values are gathered from the members' own records, and the series may have further members that aren't given here. A pair of members is compared in the methods that have both. The methods disagree on it if two put it in opposite orders, each by more than any stated margin, and it's otherwise too close to tell if one is within that margin. Signs are counted likewise. A percentage is null where the mean size is within the margin. Agreement between methods doesn't show that they're right.", "quantities": [{"quantity": "log₁₀ K of exchange, with 12 outer waters", "methods_and_checks": ["Single points in def2-TZVPD and SMD water, with any CCSD(T) in a local approximation (DLPNO) and near its basis limit, on B3LYP-D4's structures and vibrations of the lowest forms that a learned potential proposed, at 25 °C. Any CCSD(T) has ωB97M-V's outer waters. All methods share their arrangements, which scatter by about 6 kJ/mol a solute, so small differences between members may be chance. We found too few measured constants of this sort to check it. As a rough guide, this is the check of our binding constants. Against 553 binding constants that were measured, or follow from measured constants, ωB97M-V's values with 12 outer waters were 2.5 powers of ten off on average (50% of their mean size), with a mean error of +1.8.", {"for": ["V", "Nb", "Ta"], "about": "The local approximation can err more for a metal's oxo ions than for other species. On seven such reactions it was within 0.04 eV of canonical CCSD(T) for four, and off by 1.0, 2.2 and 2.3 powers of ten for the rest, the last being for HMnO₄'s pKa with no outer waters, which it puts at −2.0 against the canonical −4.3 (about 50% off)."}], "members": [{"member": "V", "note": "[VO₂(OH)₂]⁻ + C₃H₄O₄ ⇌ [VO₂(C₃H₂O₄)(H₂O)]⁻ + H₂O. Its record lists a doubt.", "ωB97M-V": 2.7, "PBE0-D3(BJ)": 0.7, "r²SCAN-D4": 1.3}, {"member": "As", "note": "[AsO₂(OH)₂]⁻ + C₃H₄O₄ ⇌ [As(C₃H₂O₄)(OH)₄]⁻.", "ωB97M-V": -5.4, "PBE0-D3(BJ)": -6.9, "r²SCAN-D4": -6.2, "CCSD(T)": -9.3}, {"member": "Nb", "note": "[NbO(OH)₄(H₂O)]⁻ + C₃H₄O₄ ⇌ [NbO(C₃H₂O₄)(OH)₂(H₂O)]⁻ + 2 H₂O.", "ωB97M-V": 10.3, "PBE0-D3(BJ)": 10.2, "r²SCAN-D4": 8.9, "CCSD(T)": 11.0}, {"member": "Sb", "note": "[Sb(OH)₆]⁻ + C₃H₄O₄ ⇌ [Sb(C₃H₂O₄)(OH)₄]⁻ + 2 H₂O.", "ωB97M-V": 5.4, "PBE0-D3(BJ)": 5.4, "r²SCAN-D4": 4.2, "CCSD(T)": 5.7}, {"member": "Ta", "note": "[TaO(OH)₄(H₂O)]⁻ + C₃H₄O₄ ⇌ [TaO(C₃H₂O₄)(OH)₂(H₂O)]⁻ + 2 H₂O.", "ωB97M-V": 10.0, "PBE0-D3(BJ)": 11.0, "r²SCAN-D4": 9.4, "CCSD(T)": 10.8}]}, {"quantity": "log₁₀ K of exchange, with no outer waters", "methods_and_checks": ["Single points in def2-TZVPD and SMD water, with any CCSD(T) in a local approximation (DLPNO) and near its basis limit, on B3LYP-D4's structures and vibrations of the lowest forms that a learned potential proposed, at 25 °C. Each species' form was chosen by ωB97M-V, allowing for outer waters, and so needn't be its lowest without them, or in another method. We found too few measured constants of this sort to check it. As a rough guide, this is the check of our binding constants. Against 553 binding constants that were measured, or follow from measured constants, ωB97M-V's values with no outer waters were 9.3 powers of ten off on average (185% of their mean size), with a mean error of +9.3.", {"for": ["V", "Nb", "Ta"], "about": "The local approximation can err more for a metal's oxo ions than for other species. On seven such reactions it was within 0.04 eV of canonical CCSD(T) for four, and off by 1.0, 2.2 and 2.3 powers of ten for the rest, the last being for HMnO₄'s pKa with no outer waters, which it puts at −2.0 against the canonical −4.3 (about 50% off)."}], "members": [{"member": "V", "note": "[VO₂(OH)₂]⁻ + C₃H₄O₄ ⇌ [VO₂(C₃H₂O₄)(H₂O)]⁻ + H₂O. Its record lists a doubt.", "ωB97M-V": 1.7, "PBE0-D3(BJ)": 1.5, "r²SCAN-D4": 2.2, "LC-ωPBE-D3(BJ)": 2.2}, {"member": "As", "note": "[AsO₂(OH)₂]⁻ + C₃H₄O₄ ⇌ [As(C₃H₂O₄)(OH)₄]⁻.", "ωB97M-V": -2.8, "PBE0-D3(BJ)": -2.1, "r²SCAN-D4": -0.6, "LC-ωPBE-D3(BJ)": -3.1, "CCSD(T)": -6.6}, {"member": "Nb", "note": "[NbO(OH)₄(H₂O)]⁻ + C₃H₄O₄ ⇌ [NbO(C₃H₂O₄)(OH)₂(H₂O)]⁻ + 2 H₂O.", "ωB97M-V": 13.1, "PBE0-D3(BJ)": 13.7, "r²SCAN-D4": 12.9, "LC-ωPBE-D3(BJ)": 14.0, "CCSD(T)": 13.8}, {"member": "Sb", "note": "[Sb(OH)₆]⁻ + C₃H₄O₄ ⇌ [Sb(C₃H₂O₄)(OH)₄]⁻ + 2 H₂O.", "ωB97M-V": 5.8, "PBE0-D3(BJ)": 6.7, "r²SCAN-D4": 6.3, "LC-ωPBE-D3(BJ)": 6.7, "CCSD(T)": 6.1}, {"member": "Ta", "note": "[TaO(OH)₄(H₂O)]⁻ + C₃H₄O₄ ⇌ [TaO(C₃H₂O₄)(OH)₂(H₂O)]⁻ + 2 H₂O.", "ωB97M-V": 12.4, "PBE0-D3(BJ)": 13.1, "r²SCAN-D4": 12.4, "LC-ωPBE-D3(BJ)": 13.2, "CCSD(T)": 13.1}]}, {"quantity": "the product's shortest bond from the centre to that ligand, in Å", "methods_and_checks": ["B3LYP-D4 in C-PCM water, with no outer waters. Each species' form was chosen by ωB97M-V, allowing for outer waters, and so needn't be its lowest without them, or in another method."], "members": [{"member": "V", "note": "In [VO₂(C₃H₂O₄)(H₂O)]⁻.", "B3LYP-D4": 1.942}, {"member": "As", "note": "In [As(C₃H₂O₄)(OH)₄]⁻.", "B3LYP-D4": 1.975}, {"member": "Nb", "note": "In [NbO(C₃H₂O₄)(OH)₂(H₂O)]⁻.", "B3LYP-D4": 2.106}, {"member": "Sb", "note": "In [Sb(C₃H₂O₄)(OH)₄]⁻.", "B3LYP-D4": 2.082}, {"member": "Ta", "note": "In [TaO(C₃H₂O₄)(OH)₂(H₂O)]⁻.", "B3LYP-D4": 2.101}]}]}